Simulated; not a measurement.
{"material": "KNbO₃/LaAl₀.₂₅In₀.₇₅O₃ on Ba₀.₅Pb₀.₅TiO₃(001)", "family": "junctions of perovskite oxides", "design": {"substrate": "Ba0.5Pb0.5TiO3", "face": "001", "first": "KNbO3", "second": "LaAl0.25In0.75O3"}, "junction": "KNbO₃/LaAl₀.₂₅In₀.₇₅O₃ on Ba₀.₅Pb₀.₅TiO₃(001)", "structure": "perovskite", "substrate": "Ba₀.₅Pb₀.₅TiO₃", "face": "(001)", "method": {"program": "dft", "version": "0.2.0 for most permittivities and relaxations of superlattices", "settings": "PAW at 520 eV. Each layer is relaxed in r²SCAN as a strained bulk crystal. Its band edges are those of a dielectric-dependent hybrid, which is PBE0 with its share of exact exchange set once to the inverse of the layer's electronic permittivity in r²SCAN. r²SCAN adds the shifts from a finer k-mesh and from spin–orbit coupling. The potentials at the atoms of an r²SCAN superlattice line up the two layers, whose middles are held while the interfaces relax, and the barriers are the mean of its two interfaces'."}, "check_against_measurements": {"summary": "The barrier for holes was compared with five measured junctions (Schafranek et al., 2011; Treske et al., 2015; Baniecki et al., 2017; Kim et al., 2019; Hoffmann et al., 2026), which are too few for a verdict. Two of the five are photoemission values that their authors think 0.3 and 0.4 eV too small, and two more junctions were left out since laboratories disagree. Its mean error was 0.58 eV in a value, more than the measured values' mean size of 0.34 eV, and 0.43 eV in a change between two junctions, which beats predicting no change (0.73 eV) only through one of the five. Two barriers calculated as 1.1 eV were measured as 0.16 and 0.30 eV, and one calculated as −0.54 eV as 0.15 eV. HSE06, which hadn't been chosen beforehand, did better on the same five, with 0.37 eV in a value and 0.16 eV in a change. The barrier for electrons did worse than predicting no change, with a mean error of 1.2 eV on six junctions, whose values were derived from valence offsets and gaps, or from tunnelling fits that their authors call underestimates (Kim et al., 2017 and 2019; Cho et al., 2021). Alloys and the gaps are unchecked.", "properties": {"barrier for holes": {"bar": "missed, with too few cases, an error in a change of 0.43 eV, against a bar of 0.35 and 0.73 for predicting no change, and an error in a value of 0.58 eV, against a bar of 0.17", "least_change_taken_as_resolved": "0.75 eV"}}, "failed": {"barrier for electrons": "an error in a change of 0.83 eV, against a bar of 0.13 and 0.27 for predicting no change"}}, "warnings": "An alloy is one small ordered cell, the interfaces are undoped, and the atoms don't vibrate. Whether a layer could be grown, or would relax its strain, separate or take another structure, is untested. Each bulk layer keeps a centre of inversion, so a ferroelectric is calculated unpolarised. The superlattice's free planes can polarise. In five junctions with a titanate, barring their moves in the plane changed the r²SCAN line-up by up to 0.05 eV. Relaxed in the DFT code's r²SCAN, eleven alloys' lattice constants lay from 0.1% below to 0.8% above the interpolated ones, so an alloy's strains can be out by that much. Two B cations in equal amounts are in rock-salt order, whose gap may be far from a random alloy's. The layers share an AO plane at one interface and a BO₂ plane at the other, and the barriers are the mean of the two. Those planes leave no charge even where the cations' valences differ, so any electron gas is left out.", "definitions": "The barrier for electrons is the second layer's conduction edge less the first's, and that for holes is the first's valence edge less the second's. Of the four methods, the last is the result, and the only one that the check against measurements speaks of. The substrate only sets the lattice in the plane. Strain is positive under tension, against a lattice that in an alloy is interpolated linearly between calculated ones.", "barriers_from_the_first_layer_into_the_second_eV": {"r²SCAN": {"electrons": 2.488, "holes": -0.49}, "HSE06": {"electrons": 2.488, "holes": -0.51}, "dielectric-dependent hybrid": {"electrons": 2.588, "holes": -0.209}, "that hybrid with spin–orbit coupling": {"electrons": 2.631, "holes": -0.208}}, "calculated_alignment": "staggered (type II)", "layers": [{"material": "KNbO₃", "is_an_ordered_model_of_an_alloy": false, "strains_along_the_cell_vectors_in_the_plane_percent": [-0.81, -0.81], "principal_strains_in_the_plane_percent": [-0.81, -0.81], "strain_along_the_growth_percent": 0.31, "mean_bonds_A": {"Nb–O": 1.989}, "mean_B_O_B_angles_degrees": {"in the plane": 179.9, "across the plane": 179.9}, "electronic_permittivity_r2scan": 5.69, "share_of_exact_exchange": 0.176, "orbitals_of_the_edges_r2scan": {"valence": {"O 2p": 1.0}, "conduction": {"Nb 4d": 1.0}}, "gap_eV": {"r²SCAN": 1.969, "HSE06": 2.854, "dielectric-dependent hybrid": 2.974, "that hybrid with spin–orbit coupling": 2.929}, "structure_before_relaxing_A": {"symbols": ["O", "O", "O", "O", "O", "O", "O", "O", "O", "O", "O", "O", "Nb", "Nb", "Nb", "Nb", "K", "K", "K", "K"], "cell": [[5.606, 0.0, 0.0], [0.0, 5.606, 0.0], [0.0, 0.0, 8.031283]], "positions": [[1.26135, 1.54165, -0.200811], [4.06435, 1.26135, 0.200811], [1.54165, 4.34465, -0.200811], [4.34465, 4.06435, 0.200811], [0.28026, 0.0, 2.007821], [2.52274, 2.803, 2.007821], [1.26135, 1.54165, 4.216452], [4.06435, 1.26135, 3.814831], [1.54165, 4.34465, 4.216452], [4.34465, 4.06435, 3.814831], [-0.28026, 0.0, 6.023462], [3.08326, 2.803, 6.023462], [0.0, 0.0, 0.0], [2.803, 2.803, 0.0], [0.0, 0.0, 4.015641], [2.803, 2.803, 4.015641], [2.803, 0.0, 2.007821], [0.0, 2.803, 2.007821], [2.803, 0.0, 6.023462], [0.0, 2.803, 6.023462]]}, "structure_after_relaxing_A": {"symbols": ["O", "O", "O", "O", "O", "O", "O", "O", "O", "O", "O", "O", "Nb", "Nb", "Nb", "Nb", "K", "K", "K", "K"], "cell": [[5.606, 0.0, 0.0], [0.0, 5.606, 0.0], [0.0, 0.0, 8.016857]], "positions": [[1.400886, 1.402104, 8.016012], [4.203886, 1.400896, 0.000845], [1.402114, 4.205104, 8.016012], [4.205114, 4.203896, 0.000845], [0.001011, 0.000123, 2.004214], [2.801989, 2.803123, 2.004214], [1.400886, 1.402104, 4.009274], [4.203886, 1.400896, 4.007583], [1.402114, 4.205104, 4.009274], [4.205114, 4.203896, 4.007583], [5.604989, -0.000123, 6.012643], [2.804011, 2.802877, 6.012643], [0.0, 0.0, 0.0], [2.803, 2.803, 0.0], [0.0, 0.0, 4.008429], [2.803, 2.803, 4.008429], [2.802963, -8e-06, 2.004214], [3.7e-05, 2.802992, 2.004214], [2.803037, 8e-06, 6.012643], [-3.7e-05, 2.803008, 6.012643]]}}, {"material": "LaAl₀.₂₅In₀.₇₅O₃", "is_an_ordered_model_of_an_alloy": true, "strains_along_the_cell_vectors_in_the_plane_percent": [-1.99, -1.99], "principal_strains_in_the_plane_percent": [-1.99, -1.99], "strain_along_the_growth_percent": 2.91, "mean_bonds_A": {"In–O": 2.143, "Al–O": 1.948}, "mean_B_O_B_angles_degrees": {"in the plane": 147.6, "across the plane": 150.6}, "electronic_permittivity_r2scan": 4.41, "share_of_exact_exchange": 0.227, "orbitals_of_the_edges_r2scan": {"valence": {"O 2p": 0.913, "In 4d": 0.067, "La 5d": 0.01, "La 4f": 0.007}, "conduction": {"O 2s": 0.257, "O 2p": 0.15, "In 5s": 0.31, "Al 3s": 0.024, "La 5s": 0.023, "La 6s": 0.208, "La 5d": 0.005, "La 4f": 0.021}}, "gap_eV": {"r²SCAN": 3.967, "HSE06": 4.832, "dielectric-dependent hybrid": 5.353, "that hybrid with spin–orbit coupling": 5.352}, "structure_before_relaxing_A": {"symbols": ["O", "O", "O", "O", "O", "O", "O", "O", "O", "O", "O", "O", "In", "In", "In", "Al", "La", "La", "La", "La"], "cell": [[5.606, 0.0, 0.0], [0.0, 5.606, 0.0], [0.0, 0.0, 8.187298]], "positions": [[1.26135, 1.54165, -0.20469], [4.06435, 1.26135, 0.20469], [1.54165, 4.34465, -0.20469], [4.34465, 4.06435, 0.20469], [0.28029, 0.0, 2.046824], [2.52271, 2.803, 2.046824], [1.26135, 1.54165, 4.298339], [4.06435, 1.26135, 3.888959], [1.54165, 4.34465, 4.298339], [4.34465, 4.06435, 3.888959], [-0.28029, 0.0, 6.140473], [3.08329, 2.803, 6.140473], [0.0, 0.0, 0.0], [2.803, 2.803, 0.0], [0.0, 0.0, 4.093649], [2.803, 2.803, 4.093649], [2.803, 0.0, 2.046824], [0.0, 2.803, 2.046824], [2.803, 0.0, 6.140473], [0.0, 2.803, 6.140473]]}, "structure_after_relaxing_A": {"symbols": ["O", "O", "O", "O", "O", "O", "O", "O", "O", "O", "O", "O", "In", "In", "In", "Al", "La", "La", "La", "La"], "cell": [[5.606, 0.0, 0.0], [0.0, 5.606, 0.0], [0.054392, -0.012746, 8.324615]], "positions": [[1.148022, 1.700174, 7.811373], [3.888349, 1.094365, 0.489206], [1.772043, 4.498889, 7.835409], [4.51237, 3.89308, 0.513242], [0.540918, 0.14324, 2.102687], [2.293819, 2.940481, 2.235536], [1.324253, 1.677143, 4.546437], [3.931428, 1.269332, 3.76707], [1.728965, 4.323922, 4.557545], [4.336139, 3.916111, 3.778178], [5.119474, -0.155986, 6.221928], [3.366573, 2.652773, 6.089079], [0.0, -0.0, 0.0], [2.803, 2.803, 0.0], [0.027196, -0.006373, 4.162308], [2.830196, 2.796627, 4.162308], [2.881572, -0.236183, 2.168333], [-0.051341, 2.594115, 2.164867], [2.77882, 0.223437, 6.156282], [0.105734, 2.999139, 6.159748]]}}], "superlattice": {"thicknesses_A": {"KNbO₃": 22.0, "LaAl₀.₂₅In₀.₇₅O₃": 27.1}, "atoms_held": [1, 3, 6, 8, 11, 14, 17, 20, 23, 26, 29, 31, 34, 36, 39, 42, 45, 48, 51, 53, 56, 59, 63, 66, 70, 73, 76, 79, 82, 85, 89, 92, 95, 98, 102, 105, 108, 111, 115, 118], "structure_before_relaxing_A": {"symbols": ["O", "O", "O", "O", "O", "O", "O", "O", "O", "O", "O", "O", "O", "O", "O", "O", "O", "O", "O", "O", "O", "O", "O", "O", "O", "O", "O", "O", "O", "O", "O", "O", "O", "Nb", "Nb", "Nb", "Nb", "Nb", "Nb", "Nb", "Nb", "Nb", "Nb", "Nb", "K", "K", "K", "K", "K", "K", "K", "K", "K", "K", "K", "O", "O", "O", "O", "O", "O", "O", "O", "O", "O", "O", "O", "O", "O", "O", "O", "O", "O", "O", "O", "O", "O", "O", "O", "O", "O", "O", "O", "O", "O", "O", "O", "O", "O", "O", "O", "O", "O", "O", "In", "In", "In", "In", "In", "In", "In", "In", "In", "In", "Al", "Al", "Al", "La", "La", "La", "La", "La", "La", "La", "La", "La", "La", "La", "La", "La"], "cell": [[5.606, 0.0, 0.0], [0.0, 5.606, 0.0], [0.176774, -0.041424, 49.101356]], "positions": [[1.57766, 1.36068, 49.10051], [1.400886, 1.402104, 8.016012], [1.400886, 1.402104, 16.032869], [4.203886, 1.400896, 8.017702], [4.203886, 1.400896, 16.034559], [1.578888, 4.16368, 49.10051], [1.402114, 4.205104, 8.016012], [1.402114, 4.205104, 16.032869], [4.205114, 4.203896, 8.017702], [4.205114, 4.203896, 16.034559], [5.607011, 0.000123, 2.004214], [5.607011, 0.000123, 10.021071], [5.607011, 0.000123, 18.037928], [2.801989, 2.803123, 2.004214], [2.801989, 2.803123, 10.021071], [2.801989, 2.803123, 18.037928], [1.400886, 1.402104, 4.009274], [1.400886, 1.402104, 12.026131], [1.400886, 1.402104, 20.042988], [4.203886, 1.400896, 4.007583], [4.203886, 1.400896, 12.02444], [4.203886, 1.400896, 20.041297], [1.402114, 4.205104, 4.009274], [1.402114, 4.205104, 12.026131], [1.402114, 4.205104, 20.042988], [4.205114, 4.203896, 4.007583], [4.205114, 4.203896, 12.02444], [4.205114, 4.203896, 20.041297], [5.604989, -0.000123, 6.012643], [5.604989, -0.000123, 14.0295], [2.804011, 2.802877, 6.012643], [2.804011, 2.802877, 14.0295], [2.804011, 2.802877, 22.046357], [-0.0, -0.0, -0.0], [5.606, -0.0, 8.016857], [5.606, -0.0, 16.033714], [2.803, 2.803, 8.016857], [2.803, 2.803, 16.033714], [5.606, -0.0, 4.008429], [5.606, -0.0, 12.025286], [5.606, -0.0, 20.042143], [2.803, 2.803, 4.008429], [2.803, 2.803, 12.025286], [2.803, 2.803, 20.042143], [2.802963, -8e-06, 2.004214], [2.802963, -8e-06, 10.021071], [2.802963, -8e-06, 18.037928], [5.606037, 2.802992, 2.004214], [5.606037, 2.802992, 10.021071], [5.606037, 2.802992, 18.037928], [2.803037, 8e-06, 6.012643], [2.803037, 8e-06, 14.0295], [5.605963, 2.803008, 6.012643], [5.605963, 2.803008, 14.0295], [5.605963, 2.803008, 22.046357], [1.107228, 1.709734, 23.614268], [1.16162, 1.696987, 31.938883], [1.216012, 1.684242, 40.263498], [3.901947, 1.091178, 24.616716], [3.956339, 1.078433, 32.941331], [4.010731, 1.065687, 41.265946], [3.888349, 1.094365, 0.489206], [1.731249, 4.508449, 23.638304], [1.785641, 4.495703, 31.962919], [1.840033, 4.482956, 40.287534], [4.525968, 3.889894, 24.640752], [4.58036, 3.877147, 32.965367], [4.634752, 3.864401, 41.289982], [4.51237, 3.89308, 0.513242], [0.554516, 0.140054, 26.230197], [0.608908, 0.127307, 34.554812], [0.6633, 0.114562, 42.879427], [2.307417, 2.937295, 26.363046], [2.361809, 2.924549, 34.687661], [2.416201, 2.911802, 43.012276], [1.337851, 1.673956, 28.673947], [1.392243, 1.661211, 36.998562], [1.446635, 1.648465, 45.323177], [3.945026, 1.266146, 27.89458], [3.999418, 1.2534, 36.219195], [4.05381, 1.240653, 44.54381], [1.742563, 4.320736, 28.685055], [1.796955, 4.30799, 37.00967], [1.851347, 4.295244, 45.334285], [4.349737, 3.912925, 27.905688], [4.404129, 3.900178, 36.230303], [4.458521, 3.887432, 44.554918], [5.07868, 5.459574, 22.024823], [5.133072, 5.446828, 30.349438], [5.187464, 5.434082, 38.674053], [5.241856, 5.421336, 46.998668], [3.380171, 2.649586, 30.216589], [3.434563, 2.63684, 38.541204], [3.488955, 2.624094, 46.865819], [5.619598, -0.003187, 24.12751], [5.67399, -0.015933, 32.452125], [5.728382, -0.028679, 40.77674], [2.816598, 2.799814, 24.12751], [2.87099, 2.787068, 32.452125], [2.925382, 2.774322, 40.77674], [2.803, 2.803, -0.0], [5.646794, -0.00956, 28.289818], [5.701186, -0.022306, 36.614433], [5.755578, -0.035052, 44.939048], [2.843794, 2.79344, 28.289818], [2.898186, 2.780695, 36.614433], [2.952578, 2.767949, 44.939048], [2.89517, 5.36663, 26.295843], [2.949562, 5.353884, 34.620458], [3.003954, 5.341138, 42.945073], [5.568257, 2.590928, 26.292377], [5.622649, 2.578182, 34.616992], [5.677041, 2.565436, 42.941607], [2.738026, 0.232996, 21.959177], [2.792418, 0.22025, 30.283792], [2.84681, 0.207504, 38.608407], [2.901202, 0.194758, 46.933022], [0.119332, 2.995953, 30.287258], [0.173724, 2.983207, 38.611873], [0.228116, 2.970461, 46.936488]]}, "structure_after_relaxing_A": {"symbols": ["O", "O", "O", "O", "O", "O", "O", "O", "O", "O", "O", "O", "O", "O", "O", "O", "O", "O", "O", "O", "O", "O", "O", "O", "O", "O", "O", "O", "O", "O", "O", "O", "O", "Nb", "Nb", "Nb", "Nb", "Nb", "Nb", "Nb", "Nb", "Nb", "Nb", "Nb", "K", "K", "K", "K", "K", "K", "K", "K", "K", "K", "K", "O", "O", "O", "O", "O", "O", "O", "O", "O", "O", "O", "O", "O", "O", "O", "O", "O", "O", "O", "O", "O", "O", "O", "O", "O", "O", "O", "O", "O", "O", "O", "O", "O", "O", "O", "O", "O", "O", "O", "In", "In", "In", "In", "In", "In", "In", "In", "In", "In", "Al", "Al", "Al", "La", "La", "La", "La", "La", "La", "La", "La", "La", "La", "La", "La", "La"], "cell": [[5.606, 0.0, 0.0], [0.0, 5.606, 0.0], [0.176774, -0.041424, 49.101356]], "positions": [[1.32082, 1.486867, 48.590441], [1.400886, 1.402104, 8.016012], [1.360569, 1.413729, 16.001572], [4.203886, 1.400896, 8.017702], [4.167191, 1.404114, 16.052859], [1.704414, 4.426614, 48.581268], [1.402114, 4.205104, 8.016012], [1.358056, 4.202188, 16.005037], [4.205114, 4.203896, 8.017702], [4.161761, 4.221019, 16.052709], [5.723974, 0.022016, 1.924864], [5.607011, 0.000123, 10.021071], [5.662852, 0.009882, 18.031421], [2.693681, 2.811989, 2.074512], [2.801989, 2.803123, 10.021071], [2.697423, 2.807208, 18.019132], [1.365075, 1.394693, 4.04492], [1.400886, 1.402104, 12.026131], [1.372375, 1.423386, 20.194833], [4.183979, 1.385922, 3.973238], [4.203886, 1.400896, 12.02444], [4.113078, 1.335021, 19.912137], [1.355997, 4.203321, 4.040363], [1.402114, 4.205104, 12.026131], [1.495191, 4.326191, 20.21288], [4.182283, 4.22207, 3.973141], [4.205114, 4.203896, 12.02444], [4.267459, 4.150097, 19.889847], [5.583282, 6.2e-05, 6.008983], [5.604989, -0.000123, 14.0295], [2.806082, 2.804553, 6.031039], [2.804011, 2.802877, 14.0295], [3.046289, 2.737473, 21.92929], [-0.066024, 0.009139, 0.010584], [5.606, 0.0, 8.016857], [5.693021, 0.012337, 16.020496], [2.803, 2.803, 8.016857], [2.880033, 2.815991, 16.033162], [5.693572, -0.00489, 4.057753], [5.606, 0.0, 12.025286], [5.557084, 0.124092, 20.028619], [2.884395, 2.797355, 3.960519], [2.803, 2.803, 12.025286], [2.82119, 2.948284, 20.040605], [2.822542, -0.021719, 2.01173], [2.802963, -8e-06, 10.021071], [2.802766, 0.035329, 17.995741], [5.612602, 2.782613, 2.015843], [5.606037, 2.802992, 10.021071], [5.619434, 2.830847, 18.002597], [2.823581, -0.001316, 6.020622], [2.803037, 8e-06, 14.0295], [5.619587, 2.801646, 6.023135], [5.605963, 2.803008, 14.0295], [5.6368, 2.936334, 22.103244], [1.256542, 1.572392, 23.768034], [1.16162, 1.696987, 31.938883], [1.215064, 1.687306, 40.262798], [3.936496, 1.04027, 24.492662], [3.956339, 1.078433, 32.941331], [4.012764, 1.067225, 41.264214], [4.001435, 1.110198, -0.054066], [1.866905, 4.553917, 23.854571], [1.785641, 4.495703, 31.962919], [1.844761, 4.486174, 40.290054], [4.53635, 3.890454, 24.731473], [4.58036, 3.877147, 32.965367], [4.635648, 3.865174, 41.29077], [4.533916, 3.985041, -0.04243], [0.554886, 0.123221, 26.276543], [0.608908, 0.127307, 34.554812], [0.663917, 0.117038, 42.858373], [2.346653, 2.912372, 26.422146], [2.361809, 2.924549, 34.687661], [2.423623, 2.907565, 42.99948], [1.349788, 1.670289, 28.695039], [1.392243, 1.661211, 36.998562], [1.431086, 1.646508, 45.286936], [3.960498, 1.25701, 27.912422], [3.999418, 1.2534, 36.219195], [4.041902, 1.222953, 44.558383], [1.761338, 4.316201, 28.700797], [1.796955, 4.30799, 37.00967], [1.843218, 4.296327, 45.294318], [4.374216, 3.896837, 27.935822], [4.404129, 3.900178, 36.230303], [4.465575, 3.875455, 44.572309], [5.239498, 5.57983, 21.948236], [5.135921, 5.442673, 30.363839], [5.187464, 5.434082, 38.674053], [5.337623, 5.479841, 46.980835], [3.38897, 2.644525, 30.23223], [3.434563, 2.63684, 38.541204], [3.399561, 2.658466, 46.810265], [5.665537, -0.063405, 24.158326], [5.67399, -0.015933, 32.452125], [5.72753, -0.02858, 40.767198], [2.828862, 2.785684, 24.252672], [2.87099, 2.787068, 32.452125], [2.928274, 2.774042, 40.768647], [2.78265, 2.838968, -0.074574], [5.657692, -0.020068, 28.315603], [5.701186, -0.022306, 36.614433], [5.766546, -0.042219, 44.911315], [2.868448, 2.789274, 28.319362], [2.898186, 2.780695, 36.614433], [2.925719, 2.765327, 44.922569], [2.912081, 5.370073, 26.297534], [2.949562, 5.353884, 34.620458], [3.002797, 5.338194, 42.933711], [5.615687, 2.573185, 26.333115], [5.622649, 2.578182, 34.616992], [5.679081, 2.562113, 42.936754], [2.742371, 0.257968, 22.213165], [2.799307, 0.217546, 30.291433], [2.84681, 0.207504, 38.608407], [2.926654, 0.171886, 46.89557], [0.126095, 2.994816, 30.293826], [0.173724, 2.983207, 38.611873], [0.167701, 2.935749, 46.915866]]}}, "run_times": ["r²SCAN relaxation of a strained layer in the DFT code, 4 runs (20 atoms): 25 to 166 s each on 16 vCPUs (AMD EPYC, Intel Xeon).", "r²SCAN bands and permittivity of a strained layer in the DFT code, 2 runs (20 atoms): 82 to 341 s each on 16 vCPUs (Intel Xeon).", "r²SCAN, HSE06, dielectric-dependent hybrid and spin–orbit levels of a strained layer in the DFT code, 2 runs (20 atoms): 86 to 258 s each on 16 vCPUs (AMD EPYC, Intel Xeon).", "r²SCAN relaxation of the superlattice (120 atoms): 464 s on 16 vCPUs (Intel Xeon)."]}